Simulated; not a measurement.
{"formula": "K4HF3", "space_group": "Pm-3m", "property": "orbital make-up of the electronic states", "method": {"name": "r²SCAN, with Löwdin's projections of the states", "program": "our DFT code", "known_error": "In our tests on 61 crystals, our DFT code and VASP agreed within 0.05 eV on a centre and 1 point on a share nine times in ten, but another choice of orbitals often changes a share by 10 to 60% of itself, and typically moves a centre by 0.1 eV, or by 0.3 for an early metal's d and 0.7 for a metal's p."}, "notes": ["Our DFT code projects the states on free atoms' orbitals, made orthogonal by Löwdin's method, and our own script averages over energy, so counts and shares are approximate.", "A shell's centre is the mean energy of the middle 80% of its filled states, over all its element's atoms, and its marks are the means around their 10% and 90% points. Its count includes its share of the bonds, so a formally empty shell has one too.", "What a shell has below the lowest energy that is counted, as in the 2s bands of N, O and F, is left out, so its count can be short.", "Energies are from the valence-band top, and states are counted down to −12 eV, or −17 for K 3p. A shell may have gaps between its marks, so its centre is a mean and needn't be a level. Weight in a distant band can pull a mark far out, and the centre too.", "The shares of the highest filled and the lowest empty state are means over any states that are degenerate with them. Those within 0.3 eV can differ, since a flatter band nearby can outweigh that state.", "The remaining notes are on the crystal's structure and ground state.", "The gap in r²SCAN is typically 20 to 30% too narrow, by our tests."], "caution": "Some of these results are doubtful; see the notes after them.", "structure": {"cell": {"a": 5.374}, "sites": [["K", "1a", 0, 0, 0], ["K", "3c", 0, 0.5, 0.5], ["H", "1b", 0.5, 0.5, 0.5], ["F", "3d", 0.5, 0, 0]], "relaxed_in": "r²SCAN", "starting_structure": "a calculated one from the Alexandria database"}, "values": {"filled_shells": {"K 3p": {"electrons_per_atom": 6.0, "centre_eV": -12.72, "lower_mark_eV": -12.9, "upper_mark_eV": -12.6}, "H 1s": {"electrons_per_atom": 1.6, "centre_eV": -0.58, "lower_mark_eV": -0.9, "upper_mark_eV": -0.3}, "F 2p": {"electrons_per_atom": 5.8, "centre_eV": -3.22, "lower_mark_eV": -3.5, "upper_mark_eV": -3.1}}, "shares_within_0.3_eV_of_the_valence_band_top_percent": {"H 1s": 87, "F 2p": 1, "the rest": 12}, "shares_within_0.3_eV_of_the_conduction_band_bottom_percent": {"H 1s": 14, "F 2p": 1, "the rest": 85}, "shares_of_the_highest_filled_state_percent": {"H 1s": 95, "the rest": 5}, "shares_of_the_lowest_empty_state_percent": {"H 1s": 17, "the rest": 83}}, "ground_state": {"method": "r²SCAN", "program": "our DFT code", "energy_above_hull_meV_per_atom": 6, "magnetic_order": "none"}, "notes_on_the_results": {"notes": ["The highest energy at which K 3p holds most of the states is −12.54 eV, and the next band begins 8.85 eV above that.", "The rest of the states lies in shells that aren't named, such as most elements' outer s, or in no orbital, as between the atoms. At the conduction-band bottom it is so large that the named shells are a poor description. Most metals' empty p shells aren't projected on, so their neighbours' counts and shares take in part of that weight."]}, "run_times": {"this_property": ["Our DFT code, r²SCAN single point with density of states (8 atoms, 5×5×5 k-mesh, 11×11×11 k-mesh for the density of states): 13 s on 4 vCPUs (Intel Xeon)."]}}